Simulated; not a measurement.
{"formula": "BaVO3", "space_group": "Pm-3m", "property": "a calculation that gave no result", "of": {"calculation": "a core-hole calculation", "settings": {"element": "O", "functional": "hse06"}}, "method": {"name": "a core-hole calculation in HSE06, for the crystal as relaxed in r²SCAN+U (U = 1 eV on V)", "program": "dft"}, "notes": ["The remaining notes are on the crystal's structure and ground state.", "A real form can lie above another if it is made at high pressure or temperature. DFT can also misrank two forms, as r²SCAN puts rutile above anatase, and hcp Co above bcc.", "r²SCAN+U can choose the wrong magnetic order, or give one to a crystal that really has none.", "A U can give moments to a compound with one d electron that really has none, as it does the metal SrVO₃, and VO₂, whose ions really pair."], "caution": "The crystal's structure or ground state is in some doubt; see the notes after the results.", "structure": {"cell": {"a": 3.939}, "sites": [["Ba", "1a", 0, 0, 0], ["V", "1b", 0.5, 0.5, 0.5], ["O", "3c", 0, 0.5, 0.5]], "relaxed_in": "r²SCAN+U (U = 1 eV on V)", "starting_structure": "a calculated one from the Materials Project"}, "ground_state": {"method": "r²SCAN+U", "program": "dft", "energy_above_hull_meV_per_atom": 95, "magnetic_order": "ferromagnetic"}, "notes_on_the_results": {"notes": ["The electrons did not reach self-consistency.", "The remaining notes are on the crystal's structure and ground state.", "Another structure of this formula, one from the Materials Project in space group C2, lies 29 meV per atom below the crystal.", "The lowest calculated mixture of competing phases rests on the fitted energy of V, with which that metal's compounds are usually off by 0.1 eV for each of its atoms, and seldom by over 0.3. Alloys and other metal-rich compounds of V are left out in r²SCAN+U, and one of them might lower the mixture.", "The V ions lie on a symmetry axis and, by a rough count from the net moment, may have their d level partly filled, and no run started from a Jahn–Teller distortion that alternates from ion to ion. So r²SCAN+U could have missed a gap that needs such a distortion, or an order of the orbitals or charges.", "The crystal comes out as a metal with its U, which suits insulators: a U favours moments, and an order of charges or orbitals that would open a gap can be missed."]}, "run_times": {"this_calculation": ["HSE06 single point (5 atoms, 432 k-points, spin-polarised): 60 s on 16 vCPUs (AMD EPYC).", "HSE06 ΔSCF core-level binding energy from a ground state and a core-hole run, with its SCF unconverged (40 atoms, 54 k-points, spin-polarised): 22 min on 32 vCPUs (AMD EPYC).", "Together these used 12 vCPU-hours."]}}